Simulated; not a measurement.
{"formula": "Na6W6O19(SeO3)2", "space_group": "C2", "property": "orbital make-up of the electronic states", "method": {"name": "r²SCAN, with Löwdin's projections of the states", "program": "our DFT code", "known_error": "In our tests on 61 crystals, our DFT code and VASP agreed within 0.05 eV on a centre and 1 point on a share nine times in ten, but another choice of orbitals often changes a share by 10 to 60% of itself, and typically moves a centre by 0.1 eV, or by 0.3 for an early metal's d and 0.7 for a metal's p."}, "notes": ["Our DFT code projects the states on free atoms' orbitals, made orthogonal by Löwdin's method, and our own script averages over energy, so counts and shares are approximate.", "A shell's centre is the mean energy of the middle 80% of its filled states, over all its element's atoms, and its marks are the means around their 10% and 90% points. Its count includes its share of the bonds, so a formally empty shell has one too.", "What a shell has below the lowest energy that is counted, as in the 2s bands of N, O and F, is left out, so its count can be short.", "Energies are from the valence-band top, and states are counted down to −12 eV. A shell may have gaps between its marks, so its centre is a mean and needn't be a level. Weight in a distant band can pull a mark far out, and the centre too.", "The shares of the highest filled and the lowest empty state are means over any states that are degenerate with them. Those within 0.3 eV can differ, since a flatter band nearby can outweigh that state.", "The rest of the states lies in shells that aren't named, such as most elements' outer s, or in no orbital, as between the atoms. Most metals' empty p shells aren't projected on, so their neighbours' counts and shares take in part of that weight.", "These states are calculated without spin–orbit coupling, which would split Se 4p and W 5d.", "The remaining notes are on the crystal's structure and ground state.", "The gap in r²SCAN is typically 20 to 30% too narrow, by our tests.", "With spin–orbit coupling a gap in r²SCAN is usually too narrow, so it needn't be nearer the real one than the gap without."], "caution": "The crystal's structure or ground state is in some doubt; see the notes after the results.", "values": {"filled_shells": {"W 5d": {"electrons_per_atom": 3.1, "centre_eV": -4.51, "lower_mark_eV": -6.4, "upper_mark_eV": -2.8}, "Se 4p": {"electrons_per_atom": 2.1, "centre_eV": -4.61, "lower_mark_eV": -6.6, "upper_mark_eV": -1.2}, "O 2p": {"electrons_per_atom": 4.9, "centre_eV": -2.78, "lower_mark_eV": -5.7, "upper_mark_eV": -0.9}}, "shares_within_0.3_eV_of_the_valence_band_top_percent": {"O 2p": 72, "Se 4p": 12, "W 5d": 1, "the rest": 15}, "shares_within_0.3_eV_of_the_conduction_band_bottom_percent": {"W 5d": 69, "O 2p": 27, "the rest": 4}, "shares_of_the_highest_filled_state_percent": {"O 2p": 73, "Se 4p": 12, "W 5d": 1, "the rest": 14}, "shares_of_the_lowest_empty_state_percent": {"W 5d": 70, "O 2p": 27, "the rest": 3}}, "structure": {"cell": {"a": 42.282, "b": 7.267, "c": 6.753, "beta": 98.68}, "sites": [["Na", "4c", 0.037, 0.0014, 0.3175], ["Na", "4c", 0.0372, 0.5027, 0.2725], ["Na", "4c", 0.1157, 0.5021, 0.0087], ["Na", "4c", 0.1778, 0.5, 0.7589], ["Na", "4c", 0.1824, 0.2192, 0.2553], ["Na", "4c", 0.2484, 0.4442, 0.5503], ["W", "4c", 0.0454, 0.2522, 0.8035], ["W", "4c", 0.0452, 0.7527, 0.8033], ["W", "4c", 0.1078, 0.2551, 0.5283], ["W", "4c", 0.1081, 0.74, 0.5312], ["W", "4c", 0.1814, 0.0003, 0.7279], ["W", "4c", 0.2483, 0.7272, 0.969], ["Se", "4c", 0.1143, 0.0024, 0.0032], ["Se", "4c", 0.1892, 0.6422, 0.2688], ["O", "4c", 0.0054, 0.2991, 0.7242], ["O", "4c", 0.0052, 0.7058, 0.7251], ["O", "4c", 0.0441, 0.0023, 0.7055], ["O", "4c", 0.0475, 0.1991, 0.0569], ["O", "4c", 0.0476, 0.8055, 0.057], ["O", "4c", 0.0601, 0.5022, 0.8506], ["O", "4c", 0.065, 0.2962, 0.5283], ["O", "4c", 0.065, 0.7082, 0.5332], ["O", "4c", 0.1008, 0.1883, 0.8496], ["O", "4c", 0.1014, 0.8156, 0.8521], ["O", "4c", 0.1017, 0.0005, 0.4857], ["O", "4c", 0.112, 0.6864, 0.2877], ["O", "4c", 0.1138, 0.3096, 0.2877], ["O", "4c", 0.1193, 0.4992, 0.6438], ["O", "4c", 0.1522, 0.1875, 0.6405], ["O", "4c", 0.1514, 0.8141, 0.6404], ["O", "4c", 0.1541, 0.0097, 0.9985], ["O", "4c", 0.1729, 0.5006, 0.084], ["O", "4c", 0.1948, 0.4956, 0.4629], ["O", "4c", 0.2013, 0.003, 0.521], ["O", "4c", 0.2061, 0.8023, 0.8767], ["O", "4c", 0.2092, 0.1593, 0.8936], ["O", "4c", 0.23, 0.6708, 0.2366], ["O", "4c", 0.2398, 0.2471, 0.2677], ["O", "4c", 0.2408, 0.4644, 0.9255]], "relaxed_in": "r²SCAN", "starting_structure": "a measured one from the Crystallography Open Database"}, "ground_state": {"method": "r²SCAN", "program": "our DFT code", "energy_above_hull_meV_per_atom": 0, "magnetic_order": "none"}, "notes_on_the_results": {"notes": ["The remaining notes are on the crystal's structure and ground state.", "The ground state's band edges weren't searched for again with spin–orbit coupling, so its gap with that may be too wide."]}, "run_times": {"this_property": ["Our DFT code, r²SCAN single point with density of states (78 atoms, 4×4×4 k-mesh, 576-point k-mesh for the density of states): 21 min on 16 vCPUs (AMD EPYC)."]}}